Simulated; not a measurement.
{"formula": "AuSb2", "space_group": "Pa-3", "property": "Mössbauer parameters", "of": {"nucleus": "197Au"}, "method": {"name": "r²SCAN", "program": "dft", "known_error": "Those of linear gold(I) were 11 to 38% too small, and those of square-planar gold(III) up to 1.9 mm/s off, most of all where the measured one is near zero."}, "notes": ["Spin–orbit coupling is left out, which can move the gradients at and beside Au and Sb. In our tests it moved some heavy elements' by next to nothing, and Bi's in Bi₂Se₃ by over half."], "structure": {"cell": {"a": 6.734}, "sites": [["Au", "4a", 0, 0, 0], ["Sb", "8c", 0.3764, 0.3764, 0.3764]], "relaxed_in": "r²SCAN", "starting_structure": "a measured one from the Crystallography Open Database"}, "values": {"sites": {"Au": {"isomer_shift_mm_per_s": null, "quadrupole_splitting_mm_per_s": -0.14, "Vzz_1e21_V_per_m2": -1.28, "asymmetry": 0, "Vzz_axis": "along ⟨111⟩"}}}, "ground_state": {"method": "r²SCAN", "program": "dft", "energy_above_hull_meV_per_atom": 0, "magnetic_order": "none"}, "notes_on_the_results": {"notes": ["The parameters are for atoms at rest. Velocities are for the γ ray of 77.3 keV. The splitting has the sign of eQVzz, for the ground level's tabulated quadrupole moment Q of +547 mb (Stone, IAEA, INDC(NDS)-0833, 2021).", "At Au the isomer shift comes out as +2.43 mm/s.", "At Au, a coarser mesh of k-points changes the quadrupole splitting by 0.02 mm/s.", "By Löwdin's projections in the DFT code, Au's d orbitals hold 9.54 electrons, and dxy + dx²−y² − (dxz + dyz)/2 − dz² is −0.03, with z along the axis of Vzz. These counts move charge from anions to cations, so they compare only between sites with like neighbours, and to about 0.03 electron. A positive imbalance makes Vzz more positive, but uneven p orbitals, which aren't counted, often outweigh it.", "The isomer shift is against a source in Pt, from the density at the nucleus by a straight line that is fitted to the measured shifts of 12 sites. It misses those by nearly a fifth of their range, so the shift isn't given as a value."]}, "run_times": {"this_property": ["r²SCAN single point with electric field gradients (12 atoms, 686 k-points): 54 s on 4 vCPUs (Intel Xeon).", "r²SCAN single point with electric field gradients on a coarser k-mesh as a check (12 atoms, 432 k-points): 26 s on 4 vCPUs (Intel Xeon).", "r²SCAN single point (12 atoms, 432 k-points): 34 s on 4 vCPUs (AMD EPYC).", "Together these used 7.6 vCPU-minutes."]}}